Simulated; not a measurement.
{"formula": "Sb2S3", "space_group": "Pnma", "property": "a dopant's or impurity's charge states, levels and formation energy", "of": {"defect": "interstitial Au"}, "series": ["Guests between the atoms in Sb2S3 (Pnma)", "Au between the atoms in different crystals"], "results": {"r²SCAN+rVV10": {"method": {"name": "r²SCAN+rVV10 supercell at one k-point, searched from several starting structures in PBEsol, corrected for its size, and set against HSE06's band edges, with the energies of the states that are stable or nearly so from a larger supercell of 120 atoms at four k-points", "program": "VASP 6.6.1 for the supercells and the alignment of the band edges, and our DFT code for the host's permittivities, gap in HSE06 and competing phases, with our own scripts for the search, the relaxations and the size correction", "known_error": "As it's run here, against 10 measured levels of interstitials (all in Si or Ge), this method was 0.08 eV off on average, or 7% of the gap (18% at worst), where guessing mid-gap is 27% off. Any that it didn't find in the gap (2) count as at its edge. That passed our mark. As it's run here, against 33 measured levels of 4d and 5d metals on a site (21 in Si or Ge), this method was 0.18 eV off on average, or 14% of the gap (35% at worst), and mostly too high, where guessing mid-gap is 26% off. Any that it didn't find in the gap (5) count as at its edge. That passed our mark. The tests of the method as it's run here weren't blind: the calculation, and our rules for which values count, were refined after results on those cases had been seen, though nothing was fitted to them. Formation energies were checked only for 8 interstitial 3d metals in Si, and were 0.43 eV (16%) from measured ones on average, and mostly too low.", "formation_energies": "They are VASP's, all raised by 0.04 eV, which is our DFT code's difference from it on single points at a charge of +1, each with its own elements. That is because VASP's PAW files here are lighter."}, "values": {"host_band_gap_in_HSE06_eV": 1.83, "stable_charges": [3, 1, -1], "further_charges_may_be_stable": true, "transition_levels": [{"charges": "+3/+1", "above_valence_band_eV": 0.22, "below_conduction_band_eV": 1.61}, {"charges": "+1/-1", "above_valence_band_eV": 1.21, "below_conduction_band_eV": 0.61}], "formation_energy_with_fermi_level_at_valence_band_top_eV": {"+3": -0.51, "+2": -0.23, "+1": -0.07, "0": 1.34, "-1": 2.36}, "formation_energy_with_fermi_level_in_mid_gap_eV": 0.84, "growth_for_these_energies": {"favours_the_defect": "most", "chemical_potentials_from_elements_at_0_K_eV": {"Au": 0.0}, "in_equilibrium_with": ["elemental Au"]}, "capture_of_a_carrier": {"check_of_the_relaxation_energy": {"method": "r²SCAN+rVV10 in VASP, on its own structures, corrected for each cell's size", "in_the_first_supercell_at_one_k_point_eV": 0.41, "in_120_atoms_with_four_k_points_eV": 0.49}, "charge_before": -1, "captures": "hole", "zero_phonon_line_eV": 1.01, "relaxation_energy_eV": 0.41, "mean_phonon_energy_meV": null, "huang_rhys_factor": null, "classical_barrier_to_nonradiative_capture_eV": null, "emission_peak_if_radiative_eV": 0.6, "emission_width_at_300_K_eV": null}}, "bader_charges": {"method": "Bader's partition of r²SCAN+rVV10's density in our DFT code, on VASP's structures and spins, in units of e. They are usually much smaller than formal charges.", "by_the_cell's_charge": {"+3": {"guest": 0.27, "nearest_neighbours": [{"element": "Sb", "count": 1, "mean_charge": 1.39, "in_the_perfect_crystal": 1.28}, {"element": "S", "count": 3, "mean_charge": -0.66, "in_the_perfect_crystal": -0.86}]}, "+1": {"guest": 0.11, "nearest_neighbours": [{"element": "S", "count": 2, "mean_charge": -0.74, "in_the_perfect_crystal": -0.85}]}, "−1": {"guest": -0.23, "nearest_neighbours": [{"element": "Sb", "count": 3, "mean_charge": 1.2, "in_the_perfect_crystal": 1.28}, {"element": "S", "count": 3, "mean_charge": -0.81, "in_the_perfect_crystal": -0.84}]}}}, "second_code": {"method": "Our DFT code repeated the stable states in r²SCAN+rVV10 as single points on VASP's structures and spins, with its own PAW files and its own energies of the elements. It then searched each for a lower electronic state, with the spin free and the atoms held. The structures, the band edges, any change in a larger supercell and any hydrogen-like estimate are taken from the first calculation, so those aren't checked.", "levels_above_valence_band": {"(+3/+1)": {"VASP_eV": 0.22, "dft_eV": 0.24, "difference_as_percent_of_the_gap": 0.8}, "(+1/−1)": {"VASP_eV": 1.21, "dft_eV": 1.23, "difference_as_percent_of_the_gap": 0.6}}, "formation_energy_from_the_elements_in_mid_gap": {"VASP_eV": 0.81, "dft_eV": 0.84, "difference_as_percent": 4.3}, "search_by_charge": {"+3": "It found no state more than 0.05 eV lower.", "+1": "It found no state more than 0.05 eV lower.", "−1": "It found no state more than 0.05 eV lower."}}, "g0w0": {"method": "Our DFT code ran G₀W₀ from r²SCAN, without spin–orbit coupling, on the host's own cell, with a k-mesh of 4×2×2, and on the defect's closed shells, with the supercell's 60 sites and one k-point. A closed shell's quasiparticle gives the level with the atoms held, and our own code corrects that for the cell's size, taking its charge as a point. VASP's energy of the relaxation that follows is added where an electron leaves, and subtracted where one arrives. A level that takes several electrons at once is the mean of its steps. These levels weren't converged in the cell's size or checked against measurements, and a d or f level can depend strongly on the functional from which G₀W₀ starts.", "host's_gap_eV": 1.91, "levels": {"(+3/+1)": {"r²SCAN+rVV10's_level_as_percent_of_HSE06's_gap": 12, "G₀W₀'s_level_above_its_valence_band_eV": 0.13, "as_percent_of_its_gap": 7, "steps": [{"from_charge": 3, "to_charge": 2, "G₀W₀'s_level_with_the_atoms_held_eV": 0.79, "r²SCAN+rVV10's_relaxation_energy_eV": 0.34, "change_in_a_larger_supercell_eV": -0.21}, {"from_charge": 1, "to_charge": 2, "G₀W₀'s_level_with_the_atoms_held_eV": -0.14, "r²SCAN+rVV10's_relaxation_energy_eV": 0.29, "change_in_a_larger_supercell_eV": -0.14}]}, "(+1/−1)": {"r²SCAN+rVV10's_level_as_percent_of_HSE06's_gap": 66, "G₀W₀'s_level_above_its_valence_band_eV": 1.27, "as_percent_of_its_gap": 66, "steps": [{"from_charge": 1, "to_charge": 0, "G₀W₀'s_level_with_the_atoms_held_eV": 2.11, "r²SCAN+rVV10's_relaxation_energy_eV": 0.47, "change_in_a_larger_supercell_eV": -0.1}, {"from_charge": -1, "to_charge": 0, "G₀W₀'s_level_with_the_atoms_held_eV": 0.58, "r²SCAN+rVV10's_relaxation_energy_eV": 0.41, "doubt": "Relaxed from its copy nearest the initial structure, the final state lies 0.08 eV higher in this supercell, so the relaxation energy is unsure by at least that difference."}]}}}}, "HSE06": {"method": {"name": "HSE06 supercell at one k-point, with the atoms relaxed from where r²SCAN+rVV10 left them after a search in PBEsol, and corrected for its size, with r²SCAN+rVV10's changes of energy in a larger supercell of 120 atoms at four k-points", "program": "Our DFT code, after the semilocal runs in VASP 6.6.1, with our own scripts for the search, the relaxations and the size correction", "known_error": "As it's run here, against 9 measured levels of interstitials (all in Si or Ge), this method was 0.13 eV off on average, or 12% of the gap (28% at worst), where guessing mid-gap is 26% off. Any that it didn't find in the gap (2) count as at its edge. That missed our pass mark, since it lacked over a fifth of the levels. It gave no value for 1 more. As it's run here, against 33 measured levels of 4d and 5d metals on a site (21 in Si or Ge), this method was 0.12 eV off on average, or 10% of the gap (32% at worst), and mostly too high, where guessing mid-gap is 26% off. Any that it didn't find in the gap (6) count as at its edge. That passed our mark. The tests of the method as it's run here weren't blind: the calculation, and our rules for which values count, were refined after results on those cases had been seen, though nothing was fitted to them."}, "values": {"host_band_gap_eV": 1.84, "stable_charges": [3, 1, -1], "transition_levels": [{"charges": "+3/+1", "above_valence_band_eV": 0.2, "below_conduction_band_eV": 1.63}, {"charges": "+1/-1", "above_valence_band_eV": 1.28, "below_conduction_band_eV": 0.56}]}}, "DD-RSH-CAM": {"method": {"name": "DD-RSH-CAM supercell at one k-point, with the atoms relaxed from where r²SCAN+rVV10 left them after a search in PBEsol, and corrected for its size, with r²SCAN+rVV10's changes of energy in a larger supercell of 120 atoms at four k-points", "program": "Our DFT code, after the semilocal runs in VASP 6.6.1, with our own scripts for the search, the relaxations and the size correction", "known_error": "As it's run here, against 9 measured levels of interstitials (all in Si or Ge), this method was 0.23 eV off on average, or 20% of the gap (54% at worst), and mostly too high, where guessing mid-gap is 26% off. Any that it didn't find in the gap (2) count as at its edge. That missed our pass mark, since it lacked over a fifth of the levels. It gave no value for 1 more. As it's run here, against 31 measured levels of 4d and 5d metals on a site (21 in Si or Ge), this method was 0.17 eV off on average, or 13% of the gap (32% at worst), and mostly too high, where guessing mid-gap is 25% off. Any that it didn't find in the gap (6) count as at its edge. That passed our mark. It gave no value for 2 more. The tests of the method as it's run here weren't blind: the calculation, and our rules for which values count, were refined after results on those cases had been seen, though nothing was fitted to them."}, "values": {"host_band_gap_eV": 1.81, "stable_charges": [3, 1, -1], "further_charges_may_be_stable": true, "transition_levels": [{"charges": "+3/+1", "above_valence_band_eV": 0.14, "below_conduction_band_eV": 1.67}, {"charges": "+1/-1", "above_valence_band_eV": 1.27, "below_conduction_band_eV": 0.54}]}}}, "agreement": "The functionals r²SCAN+rVV10, HSE06 and DD-RSH-CAM agree that this defect can turn positive (a donor level) or negative (an acceptor level), and that it is stable at a charge of +3, +1 and −1. A level counts here however deep it is, and needn't dope the crystal. Further charges may be stable in r²SCAN+rVV10 and DD-RSH-CAM. Of the levels that can be compared, (+3/+1) differs most: r²SCAN+rVV10, HSE06 and DD-RSH-CAM put it 12%, 11% and 8% of the way up their gaps, and differ by 4% of the gap. These results aren't independent: the hybrids start from r²SCAN+rVV10's structures and spins, or from each other's, and try no other charge, and r²SCAN+rVV10 takes HSE06's band edges.", "formation_energy_from_the_elements_in_mid_gap": {"about": "The guest comes from its element at 0 K, and any atom that it replaces returns to its own, so no compound limits their chemical potentials. The Fermi level is in the middle of HSE06's gap, and each method has its own lowest charge there. The elements have r²SCAN's structures and magnetic orders in each method, but for weak moments and moves worth under 0.05 eV, and any change that r²SCAN found in a larger supercell is added in each. Unless it's noted otherwise, the r²SCAN and rev-vdW-DF2 values are VASP's, shifted by our DFT code's difference from it on single points in r²SCAN. The HSE06 value comes from the same code and supercells as its levels, with no dispersion forces. The rev-vdW-DF2 value comes from single points in VASP on r²SCAN's structures and spins, at each charge within 0.5 eV of the lowest in r²SCAN. HSE06's and rev-vdW-DF2's formation energies haven't been checked against measurements.", "r²SCAN+rVV10": {"program": "VASP, shifted towards our DFT code", "charge": 1, "energy_eV": 0.84}, "HSE06": {"program": "our DFT code", "charge": 1, "energy_eV": 0.88, "by_charge_with_fermi_level_at_valence_band_top_eV": {"+3": -0.45, "+1": -0.04, "−1": 2.52}}, "rev-vdW-DF2": {"program": "VASP, shifted towards our DFT code", "charge": 1, "energy_eV": 0.86}, "agreement": {"on_the_sign": "they agree", "spread_eV": 0.04, "spread_as_percent_of_the_mean_size": 5}}, "explaining_quantities": {"about": "These are for the first supercell, and the charges that came out stable, except those whose energy is only an estimate. Each functional relaxes from the last one's structure, and stops once it's predicted to gain under 8 meV more (16 in r²SCAN, after its first step), so distances may be a few hundredths of an Å off its own minimum, or still the last one's. One k-point can split bonds that should be equal, by as much as 6% for a soft centre in a narrow gap, and so a splitting of that size doesn't show a real distortion. A guest's move off its site may be false too. Orbitals are Kohn–Sham ones at the supercell's one k-point, which misses the band edges, and count from that functional's own valence-band top with no correction for the cell's charge, so they aren't transition levels. The nearest atoms needn't all be bonded.", "host_band_edges_on_r²SCAN+rVV10's_structure_with_the_mean_potentials_aligned": {"r²SCAN+rVV10": {"valence_band_top_eV": 0.0, "conduction_band_bottom_eV": 1.45}, "HSE06": {"valence_band_top_eV": -0.23, "conduction_band_bottom_eV": 1.6}}, "host_static_permittivity_in_r²SCAN_principal_values": [11.1, 76.5, 126.2], "r²SCAN+rVV10": {"moments_and_shares": "within VASP's atomic spheres", "by_charge": {"+3": {"nearest_atoms_Å": {"S": [2.32, 2.32, 2.49], "Sb": [2.76]}, "largest_move_of_a_host_atom_Å": 0.6, "the_cell's_moment_μB": 0, "highest_filled_orbital": {"eV": -0.17, "percent_on_the_guest": 0}, "lowest_empty_orbital": {"eV": 0.42, "percent_on_the_guest": 23}}, "+1": {"nearest_atoms_Å": {"S": [2.29, 2.29], "Sb": [2.81, 3.26]}, "largest_move_of_a_host_atom_Å": 0.36, "the_cell's_moment_μB": 0, "highest_filled_orbital": {"eV": -0.12, "percent_on_the_guest": 12}, "lowest_empty_orbital": {"eV": 1.65, "percent_on_the_guest": 8}}, "-1": {"nearest_atoms_Å": {"S": [2.54, 2.62, 2.65], "Sb": [2.65, 2.7, 3.1]}, "largest_move_of_a_host_atom_Å": 0.49, "the_cell's_moment_μB": 0, "highest_filled_orbital": {"eV": 0.5, "percent_on_the_guest": 16}, "lowest_empty_orbital": {"eV": 1.7, "percent_on_the_guest": 1}}}}, "HSE06": {"moments_and_shares": "Hirshfeld's and Voronoi's, in our DFT code", "by_charge": {"+3": {"nearest_atoms_Å": {"S": [2.32, 2.32, 2.44], "Sb": [2.75]}, "largest_move_of_a_host_atom_Å": 0.66, "the_cell's_moment_μB": 0, "highest_filled_orbital": {"eV": -0.23, "percent_on_the_guest": 0}, "lowest_empty_orbital": {"eV": 0.88, "percent_on_the_guest": 17}}, "+1": {"nearest_atoms_Å": {"S": [2.28, 2.29], "Sb": [2.84, 3.26]}, "largest_move_of_a_host_atom_Å": 0.34, "the_cell's_moment_μB": 0, "highest_filled_orbital": {"eV": -0.16, "percent_on_the_guest": 9}, "lowest_empty_orbital": {"eV": 2.08, "percent_on_the_guest": 4}}, "-1": {"nearest_atoms_Å": {"S": [2.55, 2.61, 2.66], "Sb": [2.66, 2.73, 3.12]}, "largest_move_of_a_host_atom_Å": 0.49, "the_cell's_moment_μB": 0, "highest_filled_orbital": {"eV": 0.57, "percent_on_the_guest": 13}, "lowest_empty_orbital": {"eV": 2.12, "percent_on_the_guest": 0}}}}, "DD-RSH-CAM": {"moments_and_shares": "Hirshfeld's and Voronoi's, in our DFT code", "by_charge": {"+3": {"nearest_atoms_Å": {"S": [2.31, 2.32, 2.47], "Sb": [2.75]}, "largest_move_of_a_host_atom_Å": 0.63, "the_cell's_moment_μB": 0, "highest_filled_orbital": {"eV": -0.24, "percent_on_the_guest": 0}, "lowest_empty_orbital": {"eV": 0.85, "percent_on_the_guest": 16}}, "+1": {"nearest_atoms_Å": {"S": [2.29, 2.3], "Sb": [2.85, 3.27]}, "largest_move_of_a_host_atom_Å": 0.34, "the_cell's_moment_μB": 0, "highest_filled_orbital": {"eV": -0.2, "percent_on_the_guest": 6}, "lowest_empty_orbital": {"eV": 2.06, "percent_on_the_guest": 4}}, "-1": {"nearest_atoms_Å": {"S": [2.56, 2.62, 2.68], "Sb": [2.67, 2.74, 3.13]}, "largest_move_of_a_host_atom_Å": 0.51, "the_cell's_moment_μB": 0, "highest_filled_orbital": {"eV": 0.56, "percent_on_the_guest": 12}, "lowest_empty_orbital": {"eV": 2.1, "percent_on_the_guest": 0}}}}}, "structure": {"host": {"relaxed_in": "r²SCAN+rVV10", "relaxed_by": "our DFT code", "cell": {"a": 11.467, "b": 3.841, "c": 11.223}, "sites": [["Sb", "4c", 0.029, 0.25, 0.1735], ["Sb", "4c", 0.3524, 0.25, 0.9652], ["S", "4c", 0.0497, 0.25, 0.6223], ["S", "4c", 0.2047, 0.25, 0.3092], ["S", "4c", 0.3759, 0.25, 0.561]], "starting_structure": "a calculated one from the Materials Project"}, "defect_in_r²SCAN+rVV10": {"supercell_vectors_Å": [[0.0, 0.0, -11.223], [0.0, -11.467, 0.0], [-11.522, 0.0, 0.0]], "the_16_nearest_atoms_from_the_guest_by_charge_Å": {"+3": [["S", -1.22, 1.36, 1.43], ["S", 1.18, -1.55, -1.26], ["S", -0.66, -1.97, 1.36], ["Sb", 0.78, 2.22, -1.44], ["S", -2.77, -1.33, -1.19], ["S", 2.86, 1.29, 1.22], ["Sb", 0.93, 0.23, 3.23], ["Sb", 1.17, -3.51, 0.38], ["S", 0.94, 0.69, -3.66], ["Sb", -0.83, -2.13, -3.12], ["Sb", -3.0, 2.29, -1.17], ["S", 3.02, -2.37, 1.68], ["S", 0.88, 4.09, 0.35], ["Sb", -3.04, 0.1, 3.12], ["Sb", -2.79, -3.36, 0.22], ["S", -1.09, 3.46, -2.44]], "+1": [["S", 1.34, 1.36, -1.26], ["S", -0.96, -1.8, 1.04], ["Sb", -0.94, 2.27, 1.37], ["Sb", -0.93, 0.14, -3.12], ["S", 0.96, -2.52, -1.84], ["S", -2.84, 1.27, -1.21], ["S", 2.89, -1.55, 0.98], ["Sb", 1.0, -2.25, 2.82], ["S", -0.93, 0.53, 3.72], ["Sb", 2.98, 2.24, 1.12], ["Sb", -0.94, -3.74, -0.73], ["S", -2.83, -2.46, -1.82], ["S", 1.07, 3.34, 2.44], ["S", -0.89, 4.19, -0.4], ["Sb", 3.02, 0.09, -3.08], ["Sb", 0.96, 3.67, -2.11]], "-1": [["S", 0.03, 0.99, 2.34], ["S", 1.9, -1.79, -0.22], ["Sb", -1.77, 1.8, -0.79], ["S", -1.9, -1.84, -0.22], ["Sb", 1.84, 1.85, -0.71], ["Sb", 0.01, -2.36, -2.0], ["S", -1.94, 0.34, -3.07], ["S", 2.01, 0.33, -3.04], ["S", 0.04, 3.19, -1.81], ["S", 0.02, -2.7, 2.57], ["Sb", -1.95, -0.11, 3.79], ["Sb", 1.99, -0.11, 3.8], ["S", -3.74, 0.94, 1.96], ["S", 3.8, 0.96, 1.94], ["S", -1.81, 3.85, 1.13], ["Sb", 0.01, 3.42, 2.82]]}}}, "notes": {"on all the methods": ["Charges from +3 to −1 were calculated, in a supercell of 60 atoms whose images lie 11.2 Å apart. There, at one mean-value k-point, away from Γ, VASP relaxed 171 defect structures with PBEsol, and then, with r²SCAN+rVV10, the best at each charge that the defect held. A relaxation stops, often at its first step in the second functional, once it is predicted to gain under 4 meV more in the first or 8 meV in the second (16 after its first step), and that gain is counted. One that runs out of steps may have up to 50 meV left. The size correction (after Kumagai and Oba) uses a static permittivity of 11 to 126 by axis. Of the structures in PBEsol, 120 began from random places, at charges of +3, +2, +1, 0 and −1, and four of these came to no usable end. An earlier best structure at each such charge was also relaxed further in PBEsol, towards a tolerance of 0.2 meV. Where PBEsol left other forms near the best there, the lowest few were relaxed in r²SCAN+rVV10 too. Last, nine in PBEsol began from the best structure of a nearby charge. That stage, with its finds carried to nearby charges, lowered the first supercell's own state by 0.09 eV at 0. Since the first supercell's size can decide between close structures, three more of them, at charges of +3 and +2, were relaxed in r²SCAN+rVV10 in a larger one too. No clearly lower state came of that.", "Only its likeliest places and some random ones were calculated, so a lower one may have been missed.", "A guest that takes a host atom's site, and leaves that atom between the others, can count as this defect too, but the search often misses such forms. The values aren't compared with those of the two as separate defects, which may cost less.", "Only the nearest neighbours are listed, so longer bonds may be left out.", "Every value leaves out spin–orbit coupling, which in r²SCAN+rVV10 narrows the host's gap by 0.06 eV (4%). It is strong in the 5d shell of Au, so any level or spin that involves that shell is less sure.", "The host was relaxed with its symmetry kept. On a coarser k-mesh that both codes took, VASP's gap with the supercell's PAW files differs from our DFT code's in HSE06 by −0.042 eV (−2.3%), and in DD-RSH-CAM by −0.082 eV (−4.5%). The conduction-band bottom is set by our DFT code's gap, so depths below it from VASP's cells would change by as much against VASP's own.", "DD-RSH-CAM's share of exact exchange comes from the electronic permittivity in r²SCAN, and wasn't made self-consistent. Fitted to the screening in the random-phase approximation on r²SCAN's bands, its inverse range is 1.24 Å⁻¹.", "The search can still miss a lower structure. In 91 settled defects of a random sample, twelve further random starting structures at each charge that they held lowered the least energy at some Fermi level by over 0.1 eV in 11, in r²SCAN's first supercell. The median of those falls was 0.4 eV (17% of the gap), and the largest 1.9 eV. Counting unstable charges too, 27 of 424 states fell by over 0.1 eV. This record's search had one more round than was tested there, and how often that still misses a structure wasn't measured.", "At a charge of 0, the search's last stage replaced its earlier state, for a gain of under 0.5 eV. That earlier state could still be the lower in a larger supercell or a hybrid.", "To scale any error here, 0.1 eV is 5.5% of this crystal's gap in HSE06. The tests and other runs of ours that the methods' notes cite mostly used earlier builds of the programs."], "on r²SCAN+rVV10": ["Aligned by the mean electrostatic potential, HSE06's valence-band top lies 0.23 eV below r²SCAN+rVV10's, and its conduction-band bottom 0.15 eV above r²SCAN+rVV10's, whose gap is 1.45 eV with the supercell's settings. Unless it is said below, a deep level stays put while those edges move, so its depth changes by that edge's shift.", "With r²SCAN+rVV10, VASP also relaxed the states that are stable or nearly so in a larger supercell, of 120 atoms whose images lie 16.0 Å apart, and corrected them likewise. That changed their energies by +0.39 eV at +3, +0.18 eV at +2, +0.05 eV at +1, −0.05 eV at 0 and −0.05 eV at −1. In that cell they and the perfect crystal were last relaxed with four k-points in place of one, which by itself changed their energies by up to 0.02 eV. The results include those changes, while the structures and the relaxation that follows a capture are the first cell's. Any other charge takes the change of the nearest one that was repeated. Counting from the valence-band top, the first cell alone gave (+3/+1) at 0.39 eV; (+1/−1) at 1.26 eV. A still larger cell might move (+3/+1) by up to as much again, either way.", "The level (+3/+1) takes more than one electron at once, but there the charge +2 lies 0.06 eV higher, so near that a negative U isn't shown. The level (+1/−1) takes more than one electron at once (negative U), and there the charge 0 lies 0.20 eV higher.", "At a charge of +3, it has 3 S at 2.32 to 2.49 Å and 1 Sb at 2.76 Å. At a charge of +1, it has 2 S at 2.29 Å. At a charge of −1, it has 3 S at 2.54 to 2.65 Å and 3 Sb at 2.65 to 3.10 Å.", "At a charge of −1 the defect can capture a hole from the valence-band top, which frees 1.01 eV. The atoms then rearrange, by 41.8 amu^½ Å in mass-weighted distance, and give 0.41 eV to phonons, so the emission peaks at 0.60 eV. Of that relaxation, 0.11 eV is the correction for the cell's size, mostly for the ions' polarisation beyond it. The motion and its forces are only those within the cell. An atom moves by 1.5 Å or more, even to the nearest copy of the final structure. Any error in HSE06's gap passes into these energies. So this capture's relaxation probably includes a step from one well to another, which one pair of parabolas doesn't describe, and no phonon energy, Huang–Rhys factor, barrier or width is given. The two charges' structures weren't found in matching places and orientations, and copies that are alike in the crystal can differ in energy in this supercell at its one k-point. So the final state was relaxed again from its copy nearest the initial structure, and ended 0.08 eV higher. The relaxation above is to the state as first found, and is unsure by at least that difference, which is 20% of it. This capture is at the level (0/−1), 1.01 eV above the valence-band top and 0.81 eV below the conduction-band bottom. That isn't among the levels above, since the state at a charge of 0 misses being stable by 0.20 eV where it comes nearest. In that state, with one unpaired electron and 54% of the atoms' spin on one Sb and one Au, it has 2 S at 2.30 Å and 1 Sb at 2.76 Å, and one Sb atom has moved 1.1 Å away from it. This isn't the light of a transition within Au's own d or f shells, which wasn't calculated. In our tests of an earlier version of this method in GaN, emission peaks were 0.15 to 0.9 eV too low, or 4 to 26% of its gap.", "Where Au has a partly filled d or f shell, its levels are less sure, since r²SCAN misplaces such a shell. That near the valence-band top, and at so high a charge, (+3/+1) may not lie in the gap at all, given the error of the correction for the cell's size.", "With the Fermi level less than 0.17 eV above the valence-band top its energy is below zero, so it would form until it had pushed the Fermi level back.", "The level (+3/+1) lies inside r²SCAN's own valence band, and would leave the gap if it moved with that edge to HSE06's.", "The chemical potentials rest on energies at 0 K in r²SCAN+rVV10, by our DFT code, of the elements, the host and any competing phases, each relaxed within its symmetry and searched for lower magnetic states in small cells. Those phases were picked from lists of known and predicted crystals by earlier calculations and learned potentials' estimates, so one may have been missed. Unmeasured cells that seem to be only the host with a little of the guest weren't counted."], "on HSE06": ["Our DFT code then relaxed the perfect cell and five of the defect's structures in HSE06, on the same lattice but without dispersion forces. The perfect cell's atoms moved by up to 0.03 Å, which gained 0.14 eV, and the defect's structures were given the same moves beforehand. The valence-band top and the gap of 1.84 eV are HSE06's by our DFT code for the crystal's own cell, whose atoms were relaxed likewise, but on a k-mesh and with its symmetry kept. That widened the gap by 0.01 eV.", "At each structure's end our DFT code searched for a lower electronic state, with the net spin free. The atoms were held in that search, so it can miss a state that is lower only once they have moved. For the states that count it found none more than 0.03 eV lower.", "With r²SCAN+rVV10, VASP also relaxed the states that are stable or nearly so in a larger supercell, of 120 atoms whose images lie 16.0 Å apart, and corrected them likewise. That changed their energies by +0.39 eV at +3, +0.18 eV at +2, +0.05 eV at +1, −0.05 eV at 0 and −0.05 eV at −1. In that cell they and the perfect crystal were last relaxed with four k-points in place of one, which by itself changed their energies by up to 0.02 eV. HSE06 wasn't run in that cell, and its energies at those charges are given the same changes. A still larger cell might move a level by up to as much again, either way. Any other charge takes the change of the nearest one that was repeated.", "As the Fermi level rises through the gap, the defect's charge goes from +3 to +1, then −1. (+3/+1) lies 0.20 eV above the valence-band top and 1.63 eV below the conduction-band bottom. It takes more than one electron at once (negative U), and there the charge +2 lies 0.14 eV higher. (+1/−1) lies 1.28 eV above the valence-band top and 0.56 eV below the conduction-band bottom. It takes more than one electron at once (negative U), and there the charge 0 lies 0.17 eV higher.", "Counting from the valence-band top, the study from r²SCAN+rVV10's energies, in HSE06's gap of 1.83 eV on r²SCAN's structure, has (+3/+1) at 0.22 eV; (+1/−1) at 1.21 eV.", "At a charge of +3, it has 3 S at 2.32 to 2.44 Å and 1 Sb at 2.75 Å. At a charge of +1, it has 2 S at 2.28 Å. At a charge of −1, it has 3 S at 2.55 to 2.66 Å and 2 Sb at 2.66 to 2.73 Å.", "The defect's own relaxation in HSE06 gained 0.07 eV at +3, 0.04 eV at +2, 0.03 eV at +1, 0.04 eV at 0 and 0.04 eV at −1.", "The following capture's numbers are only for information, and aren't settled, since one of its two states isn't counted as stable. At a charge of −1 the defect can capture a hole from the valence-band top, which frees 1.11 eV. The atoms then rearrange, by 41.9 amu^½ Å in mass-weighted distance, and give 0.54 eV to phonons, so the emission peaks at 0.56 eV. Of that relaxation, 0.10 eV is the correction for the cell's size, mostly for the ions' polarisation beyond it. The motion and its forces are only those within the cell. An atom moves by 1.5 Å or more, even to the nearest copy of the final structure. Any error in HSE06's gap passes into these energies. So this capture's relaxation probably includes a step from one well to another, which one pair of parabolas doesn't describe, and no phonon energy, Huang–Rhys factor, barrier or width is given. The two charges' structures weren't found in matching places and orientations, and copies that are alike in the crystal can differ in energy in this supercell at its one k-point. So the final state was relaxed again from its copy nearest the initial structure, and ended 0.07 eV higher. The relaxation above is to the state as first found, and is unsure by at least that difference, which is 12% of it. This capture is at the level (0/−1), 1.11 eV above the valence-band top and 0.73 eV below the conduction-band bottom. That isn't among the levels above, since the state at a charge of 0 misses being stable by 0.17 eV where it comes nearest. In that state, with one unpaired electron and 41% of the atoms' spin on one Sb, it has 2 S at 2.29 Å and 1 Sb at 2.79 Å, and one Sb atom has moved 1.2 Å away from it.", "Where Au has a partly filled d or f shell, its levels are less sure, since its starting structures and spins come from semilocal functionals, and a hybrid too can misplace such a shell. That near the valence-band top, and at so high a charge, (+3/+1) may not lie in the gap at all, given the error of the correction for the cell's size."], "on DD-RSH-CAM": ["Our DFT code then relaxed the perfect cell and five of the defect's structures in DD-RSH-CAM, on the same lattice but without dispersion forces. The perfect cell's atoms moved by up to 0.03 Å, which gained 0.10 eV, and the defect's structures were given the same moves beforehand. The valence-band top and the gap of 1.81 eV are DD-RSH-CAM's by our DFT code for the crystal's own cell, whose atoms were relaxed likewise, but on a k-mesh and with its symmetry kept. That widened the gap by 0.01 eV. DD-RSH-CAM's share of exact exchange falls from 100% at short range to 9% at long range, which is the inverse of the crystal's electronic permittivity, and is half way between at 0.4 Å.", "At each structure's end our DFT code searched for a lower electronic state, with the net spin free. The atoms were held in that search, so it can miss a state that is lower only once they have moved. For the states that count it found none more than 0.03 eV lower.", "With r²SCAN+rVV10, VASP also relaxed the states that are stable or nearly so in a larger supercell, of 120 atoms whose images lie 16.0 Å apart, and corrected them likewise. That changed their energies by +0.39 eV at +3, +0.18 eV at +2, +0.05 eV at +1, −0.05 eV at 0 and −0.05 eV at −1. In that cell they and the perfect crystal were last relaxed with four k-points in place of one, which by itself changed their energies by up to 0.02 eV. DD-RSH-CAM wasn't run in that cell, and its energies at those charges are given the same changes. A still larger cell might move a level by up to as much again, either way. Any other charge takes the change of the nearest one that was repeated.", "As the Fermi level rises through the gap, the defect's charge goes from +3 to +1, then −1. (+3/+1) lies 0.14 eV above the valence-band top and 1.67 eV below the conduction-band bottom. It takes more than one electron at once, but there the charge +2 lies 0.09 eV higher, so near that a negative U isn't shown. (+1/−1) lies 1.27 eV above the valence-band top and 0.54 eV below the conduction-band bottom. It takes more than one electron at once (negative U), and there the charge 0 lies 0.20 eV higher.", "Counting from the valence-band top, the study from r²SCAN+rVV10's energies, in HSE06's gap of 1.8 eV, has (+3/+1) at 0.22 eV; (+1/−1) at 1.21 eV. That puts (+3/+1) 1.61 eV and (+1/−1) 0.61 eV below HSE06's conduction-band bottom.", "At a charge of +3, it has 3 S at 2.31 to 2.47 Å and 1 Sb at 2.75 Å. At a charge of +1, it has 2 S at 2.30 Å. At a charge of −1, it has 3 S at 2.56 to 2.68 Å and 2 Sb at 2.67 to 2.74 Å.", "The defect's own relaxation in DD-RSH-CAM gained 0.04 eV at +3, 0.03 eV at +2, 0.02 eV at +1, 0.03 eV at 0 and 0.04 eV at −1.", "The following capture's numbers are only for information, and aren't settled, since one of its two states isn't counted as stable. At a charge of −1 the defect can capture a hole from the valence-band top, which frees 1.07 eV. The atoms then rearrange, by 41.7 amu^½ Å in mass-weighted distance, and give 0.46 eV to phonons, so the emission peaks at 0.60 eV. Of that relaxation, 0.10 eV is the correction for the cell's size, mostly for the ions' polarisation beyond it. The motion and its forces are only those within the cell. An atom moves by 1.5 Å or more, even to the nearest copy of the final structure. Any error in DD-RSH-CAM's gap passes into these energies. So this capture's relaxation probably includes a step from one well to another, which one pair of parabolas doesn't describe, and no phonon energy, Huang–Rhys factor, barrier or width is given. The two charges' structures weren't found in matching places and orientations, and copies that are alike in the crystal can differ in energy in this supercell at its one k-point. So the final state was relaxed again from its copy nearest the initial structure, and ended 0.07 eV higher. The relaxation above is to the state as first found, and is unsure by at least that difference, which is 15% of it. This capture is at the level (0/−1), 1.07 eV above the valence-band top and 0.75 eV below the conduction-band bottom. That isn't among the levels above, since the state at a charge of 0 misses being stable by 0.20 eV where it comes nearest. In that state, with one unpaired electron and 41% of the atoms' spin on one Sb, it has 2 S at 2.30 Å and 1 Sb at 2.81 Å, and one Sb atom has moved 1.2 Å away from it.", "Where Au has a partly filled d or f shell, its levels are less sure, since its starting structures and spins come from semilocal functionals, and a hybrid too can misplace such a shell. That near the valence-band top, and at so high a charge, (+3/+1) may not lie in the gap at all, given the error of the correction for the cell's size."]}, "run_times": ["HSE06 single point, with a search for lower states, in our DFT code, 2 runs (60 to 61 atoms): 154 to 760 s each on 8 vCPUs (AMD EPYC, Intel Xeon).", "HSE06 relaxation, with a search for lower states, in our DFT code, 7 runs (60 to 61 atoms): 137 to 1,403 s each on 8 vCPUs (AMD EPYC, Intel Xeon).", "HSE06 band edges of the host in our DFT code, 2 runs (20 atoms): 23 to 29 s each on 16 vCPUs (AMD EPYC).", "HSE06 relaxation of the host's own cell in our DFT code (20 atoms): 162 s on 8 vCPUs (Intel Xeon).", "DD-RSH-CAM single point, with a search for lower states, in our DFT code, 2 runs (60 to 61 atoms): 294 to 320 s each on 8 vCPUs (AMD EPYC, Intel Xeon).", "DD-RSH-CAM relaxation, with a search for lower states, in our DFT code, 7 runs (60 to 61 atoms): 221 to 1,618 s each on 8 vCPUs (AMD EPYC, Intel Xeon).", "DD-RSH-CAM band edges of the host in our DFT code, 2 runs (20 atoms): 34 to 42 s each on 16 vCPUs (AMD EPYC).", "DD-RSH-CAM relaxation of the host's own cell in our DFT code (20 atoms): 129 s on 8 vCPUs (AMD EPYC).", "HSE06 single point of a reference in our DFT code (1 atoms): 9 s on 8 vCPUs (AMD EPYC).", "r²SCAN+rVV10 single point, with a search for lower states, in our DFT code, 4 runs (60 to 61 atoms): 67 to 123 s each on 8 vCPUs (AMD EPYC, Intel Xeon).", "r²SCAN+rVV10 single point of a reference in our DFT code (1 atoms): 5 s on 8 vCPUs (AMD EPYC).", "G₀W₀ of the host in our DFT code (20 atoms): 52 s on 16 vCPUs (AMD EPYC).", "G₀W₀ of a doped supercell in our DFT code, 3 runs (61 atoms): 78 to 97 s each on 16 vCPUs (AMD EPYC)."]}